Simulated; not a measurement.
{"formula": "ZrTi2Ni4P4", "space_group": "Pm", "property": "relaxed structure and formation energy", "method": {"name": "r²SCAN", "program": "dft", "known_error": "On compounds other than oxides and halides in our tests, it missed measured formation enthalpies by 0.06 eV per atom and volumes by 1.6% on average. Its competing phases and elements may have used any of our builds. Put on one zero, their energies agreed within 0.13 meV per atom in nine of ten, but about one magnetic run in fifty ended in another state."}, "notes": ["A learned potential took the relaxation's first steps, and DFT finished it. No distortion of lower symmetry was looked for, except any that an order of spins or orbitals brings, so the crystal may be unstable against one.", "The hull is built from a list of measured and predicted phases of these elements, in the same method. Most of those were relaxed by a learned potential and then loosely by DFT, which in a few left the potential's cell as it was.", "In our tests the cohesive energies of 22 transition metals missed by 0.4 eV per atom on average, and a compound carries its elements' errors in proportion.", "The states at the Fermi level are averaged over about 0.1 eV.", "A label such as Ti1 counts that element's sites, in the structure's order.", "Our list of phases has no other structure of this formula, so none was compared."], "values": {"formation_energy_eV_per_atom": -1.03, "energy_above_hull_meV_per_atom": 49, "cohesive_energy_eV_per_atom": 5.32, "band_gap_eV": 0.0, "states_at_fermi_level_per_eV_per_atom": 0.21, "unenhanced_sommerfeld_coefficient_mJ_per_K2_per_mol_of_atoms": 0.49, "density_g_per_cm3": 6.04, "volume_Å3_per_atom": 13.65, "magnetic_order": "none", "dimensions_of_bonding": 3, "is_polar": true, "nearest_neighbours_Å": {"Ni–P": 2.24, "Ti–P": 2.41, "Zr–P": 2.6}, "neighbours": {"Zr": "5 P (2 at 2.60, 1 at 2.63 and 2 at 2.68 Å), 6 Ni at 2.70 to 2.88 Å and 2 Ti at 3.14 Å [1 more P at 3.36 Å]", "Ti1": "5 P (2 at 2.57, 1 at 2.59 and 2 at 2.60 Å), 6 Ni at 2.64 to 2.89 Å, 2 Zr at 3.14 Å and 2 Ti at 3.14 and 3.21 Å [1 more P at 3.44 Å]", "Ti2": "5 P (1 at 2.41, 2 at 2.51 and 2 at 2.57 Å), 6 Ni at 2.74 to 2.83 Å and 2 Ti at 3.14 and 3.21 Å [1 more P at 3.45 Å]", "Ni1 and Ni2": "4 P at 2.25 to 2.33 Å, 2 Ni at 2.60 Å, 4 Ti at 2.71 to 2.83 Å and 1 Zr at 2.70 to 2.88 Å [NiP₄ tetrahedron, angles 95 to 118°]", "Ni3": "4 P (2 at 2.25, 1 at 2.38 and 1 at 2.43 Å), 2 Ni at 2.60 Å, 2 Ti at 2.64 and 2.79 Å and 2 Zr at 2.71 Å [NiP₄ tetrahedron, angles 102 to 113°]", "Ni4": "4 P (1 at 2.24 and 3 at 2.30 Å), 2 Ni at 2.60 Å, 2 Ti at 2.74 and 2.89 Å and 2 Zr at 2.84 Å", "P1": "4 Ni (2 at 2.25 and 2 at 2.33 Å) and 4 Ti (2 at 2.51 and 2 at 2.60 Å)", "P2": "4 Ni (1 at 2.25 and 3 at 2.30 Å), 4 Ti at 2.57 Å and 1 Zr at 2.63 Å", "P3": "4 Ni (1 at 2.24, 2 at 2.26 and 1 at 2.38 Å), 1 Ti at 2.59 Å and 2 Zr at 2.60 Å", "P4": "4 Ni (2 at 2.29, 1 at 2.30 and 1 at 2.43 Å), 1 Ti at 2.41 Å and 2 Zr at 2.68 Å"}, "shortest_distances_of_other_pairs_Å": {"Zr–Zr": 3.61}, "lowest_mixture_of_other_formulas": [{"formula": "Ti3Ni4P4", "space_group": "Pm", "share_of_atoms": 0.5, "formation_energy_eV_per_atom": -1.024, "structure_is_from": "OQMD"}, {"formula": "Zr2Ni3P3", "space_group": "Pnma", "share_of_atoms": 0.364, "formation_energy_eV_per_atom": -1.135, "structure_is_from": "the Materials Project"}, {"formula": "TiNiP", "space_group": "Pnma", "share_of_atoms": 0.136, "formation_energy_eV_per_atom": -1.131, "structure_is_from": "the Materials Project"}], "energy_above_that_mixture_meV_per_atom": 49}, "structure": {"cell": {"a": 6.044, "b": 3.607, "c": 6.886, "beta": 90.68}, "sites": [["Zr", "1a", 0, 0, 0], ["Ti", "1b", 0.0521, 0.5, 0.6309], ["Ti", "1b", 0.5444, 0.5, 0.4885], ["Ni", "1a", 0.384, 0, 0.7559], ["Ni", "1a", 0.8812, 0, 0.3767], ["Ni", "1b", 0.1592, 0.5, 0.2602], ["Ni", "1b", 0.6645, 0.5, 0.8737], ["P", "1a", 0.2618, 0, 0.4335], ["P", "1a", 0.7549, 0, 0.6826], ["P", "1b", 0.3017, 0.5, 0.939], ["P", "1b", 0.7631, 0.5, 0.1981]], "relaxed_in": "r²SCAN", "before_relaxation": {"source": "a calculated one from the Open Quantum Materials Database", "space_group": "Pm", "cell": {"a": 6.049, "b": 3.616, "c": 6.943, "beta": 90.58}, "sites": [["Zr", "1a", 0, 0, 0], ["Ti", "1b", 0.0558, 0.5, 0.6312], ["Ti", "1b", 0.5483, 0.5, 0.4913], ["Ni", "1a", 0.3852, 0, 0.7556], ["Ni", "1a", 0.8828, 0, 0.3765], ["Ni", "1b", 0.1644, 0.5, 0.2593], ["Ni", "1b", 0.6669, 0.5, 0.8749], ["P", "1a", 0.2661, 0, 0.4339], ["P", "1a", 0.7581, 0, 0.682], ["P", "1b", 0.3026, 0.5, 0.9392], ["P", "1b", 0.7624, 0.5, 0.1982]]}}, "notes_on_the_results": {"notes": ["Through its 5 P, Zr shares edges with 2 Zr, 2 Ti and 6 Ni, and corners with 4 Ti and 8 Ni. Through its 5 P, Ti1 shares edges with 2 Zr, 4 Ti and 6 Ni, and corners with 4 Ti (Ti–P–Ti 139 to 140°) and 8 Ni. Through its 5 P, Ti2 shares edges with 4 Ti and 6 Ni, and corners with 4 Zr, 4 Ti (Ti–P–Ti 139 to 140°) and 8 Ni. Through their 4 P, Ni1 and Ni2 each share edges with 1 Zr, 4 Ti and 2 Ni, and corners with 3 Zr, 2 Ti and 8 Ni (Ni–P–Ni 104 to 128°). Through its 4 P, Ni3 shares edges with 2 Zr, 2 Ti and 2 Ni, and corners with 6 Ti and 8 Ni (Ni–P–Ni 107 to 127°). Through its 4 P, Ni4 shares edges with 2 Zr, 2 Ti and 2 Ni, and corners with 2 Zr, 6 Ti and 8 Ni (Ni–P–Ni 103 to 128°).", "The formation energy is relative to ω-Zr (lower in r²SCAN than its usual form), ω-Ti (lower in r²SCAN than its usual form), ferromagnetic fcc Ni and black P (measured enthalpies usually start from red P or else from white P, which lies higher).", "No lower state came from starting with parallel or opposed spins.", "It has no gap, as the valence and conduction bands overlap, by at least 0.29 eV."]}, "run_times": {"relaxation_and_ground_state": ["The learned potential PET-OMat, first guess at the structure, which DFT may not use (11 atoms): 9 s on 4 vCPUs (AMD EPYC).", "r²SCAN single point, 4 runs (11 atoms): from 19 s (210 k-points, light settings) to 22 s (240 k-points, light settings) on 4 vCPUs (AMD EPYC), summing to 84 s.", "r²SCAN single point, 8 runs: from 13 s (11 atoms, 210 k-points, spin-polarised, light settings) to 28 s (22 atoms, 112 k-points, spin-polarised, light settings) on 16 vCPUs (AMD EPYC), summing to 2.8 min.", "r²SCAN relaxation (11 atoms, 240 k-points, 6 steps): 20 s on 16 vCPUs (AMD EPYC).", "r²SCAN single point with band energies, 3 runs (11 atoms, 288 k-points): from 14 s (bands at 45 k-points) to 52 s (bands at 1,381 k-points) on 16 vCPUs (AMD EPYC), summing to 85 s.", "r²SCAN single point with band energies (11 atoms, 288 k-points, bands at 25 k-points): 32 s on 4 vCPUs (AMD EPYC).", "Together these used 81 vCPU-minutes."]}}